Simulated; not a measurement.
{"formula": "Na4MgSi2Se6", "space_group": "C2", "property": "large polarons", "method": {"name": "r²SCAN, by Fröhlich's model and Feynman's solution of it, from the band masses, the Born charges and the vibrations at Γ", "program": "dft", "known_error": "In our tests on six simple semiconductors and halides, the electrons' coupling lay within 20% of the value that follows from measurements in five (listed by Devreese, arXiv:cond-mat/0004497) and was half of it in CuCl (whose measured phonon we took from memory), and holes, edges of d or f bands and compounds of Pb, Bi or Po weren't tested."}, "notes": ["Spin–orbit coupling is left out. Where an edge is made of the levels of Se, other than s levels, it can change that carrier's mass severalfold, and the other values change with the mass.", "Masses are in electron masses, at the polar phonons' energy from each band edge, and α is the Fröhlich coupling. The model leaves out short-range forces, which can trap a carrier whatever its α.", "Here k is in the reciprocal vectors of the cell that is given.", "The remaining notes are on the crystal's structure and ground state.", "The gap in r²SCAN is typically 20 to 30% too narrow, by our tests."], "values": {"electron_frohlich_coupling": 2.41, "electron_polaron_binding_meV": 70, "electron_polaron_mass_m_e": 1.4, "hole_frohlich_coupling": 3.42, "hole_polaron_binding_meV": 100, "hole_polaron_mass_m_e": null, "mean_longitudinal_polar_phonon_meV": 28}, "structure": {"cell": {"a": 7.655, "b": 11.856, "c": 7.052, "beta": 106.79}, "sites": [["Na", "2a", 0, 0, 0], ["Na", "2a", 0, 0.3125, 0], ["Na", "2a", 0, 0.6369, 0], ["Na", "2b", 0, 0.4664, 0.5], ["Mg", "2b", 0, 0.8257, 0.5], ["Si", "4c", 0.1584, 0.1507, 0.5543], ["Se", "4c", 0.2298, 0.9856, 0.7305], ["Se", "4c", 0.2313, 0.8041, 0.2553], ["Se", "4c", 0.2355, 0.6598, 0.7153]], "relaxed_in": "r²SCAN", "starting_structure": "a calculated one from the Materials Project"}, "ground_state": {"method": "r²SCAN", "program": "dft", "energy_above_hull_meV_per_atom": 0, "magnetic_order": "none"}, "notes_on_the_results": {"notes": ["ε∞ is 4.70 and ε₀ is 9.70, and 1/ε∞ − 1/ε₀, as a mean over directions, is 0.110. The longitudinal polar modes that screen most lie between 18 and 52 meV.", "Electrons, at the zone-boundary point k = (0, 0, 0.5): the conductivity mass is 0.77, and α uses ⟨√m⟩² = 0.95. Summed over the polar modes, α is 2.41, and with a mean phonon of 28 meV the length √(ħ/2mω) is 11.9 Å. The polaron is bound by 70.1 meV, and its mass is 1.4. With the band's anisotropy, the coupling adds to the polaron's mass, to first order, as α = 2.96 would in a round band. By direction and band, the masses run from about 0.51 to 5.4 or more, so one mass stands for them only roughly. Another valley at a point near k = (0.35, 0, 0.05), 0.06 eV further from the gap, is left out.", "Holes, at a point near k = (0.33, 0, 0.08): the conductivity mass is 1.8, and α uses ⟨√m⟩² = 1.9. Summed over the polar modes, α is 3.42, and with a mean phonon of 28 meV the length √(ħ/2mω) is 8.4 Å. The polaron is bound by 100 meV, and its mass is 5.3. With the band's anisotropy, the coupling adds to the polaron's mass, to first order, as α = 4.73 would in a round band. By direction and band, the masses run from about 0.63 to 14 or more, so one mass stands for them only roughly. The band is no ellipsoid, and by a rough estimate its warping could change the polaron's mass by over a fifth. So the polaron's mass counts as no value.", "Each band within 0.12 eV of an edge is calculated out to 0.4 Å⁻¹ from it, and interpolated smoothly between the calculated directions. The conductivity mass is from the carriers' mean squared speed in those bands, by Boltzmann's weights. Their kT is set to two fifths of the phonons' energy, so that a parabolic band's current would be carried at that energy.", "For the coupling and the range of masses, a band is taken as a parabola in each direction, which understates α and the polaron's mass where it flattens further out. Where it doesn't reach the phonons' energy, the parabola is fitted where it comes nearest to that, and is rough. In the coupling, a split-off band counts by its Boltzmann factor at 300 K, or is left out if it's over 0.04 eV away and flat in some direction. A polaron's mass is the conductivity mass times the factor that Feynman's whole solution gives for the ellipsoid that best fits its band."]}, "run_times": {"this_property": ["r²SCAN DFPT Γ-point phonons, permittivity and Born charges with their ground state (13 atoms, 30 k-points, further k-points of its own for the field's response): 52 s on 16 vCPUs (AMD EPYC).", "r²SCAN single point with band energies, 2 runs (13 atoms, 30 k-points): 21 s (bands at 105 k-points) and 29 s (bands at 196 k-points) on 16 vCPUs (AMD EPYC).", "r²SCAN single point with band energies, 3 runs (13 atoms, 30 k-points): from 19 s (bands at 20 k-points) to 30 s (bands at 37 k-points) on 4 vCPUs (AMD EPYC), summing to 76 s.", "r²SCAN single point with band energies (13 atoms, 30 k-points, bands at 197 k-points): 3.8 min on 4 vCPUs (Intel Xeon).", "Together these used 48 vCPU-minutes."]}}